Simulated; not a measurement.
{"formula": "HfZrZn2", "space_group": "Fm-3m", "property": "orbital make-up of the electronic states", "method": {"name": "r²SCAN, with Löwdin's projections of the states", "program": "our DFT code", "known_error": "In our tests on 61 crystals, our DFT code and VASP agreed within 0.05 eV on a centre and 1 point on a share nine times in ten, but another choice of orbitals often changes a share by 10 to 60% of itself, and typically moves a centre by 0.1 eV, or by 0.3 for an early metal's d and 0.7 for a metal's p."}, "notes": ["Our DFT code projects the states on free atoms' orbitals, made orthogonal by Löwdin's method, and our own script averages over energy, so counts and shares are approximate.", "A shell's centre is the mean energy of the middle 80% of its filled states, over all its element's atoms, and its marks are the means around their 10% and 90% points. Its count includes its share of the bonds, so a formally empty shell has one too.", "In our tests against measurement (in arXiv:1505.05245 and arXiv:2007.11150), r²SCAN put the d states of Zn and Cd 1.6 to 3.2 eV too high.", "Energies are from the Fermi level, and states are counted down to −17 eV. A shell may have gaps between its marks, so its centre is a mean and needn't be a level. Weight in a distant band can pull a mark far out, and the centre too.", "Densities of states are of both spins, and are converged to about 5%, except beside narrow peaks and in dips. Those at the Fermi level are averaged over about 0.1 eV, so beside a steep edge they take in its tail.", "The rest of the states lies in shells that aren't named, such as most elements' outer s, or in no orbital, as between the atoms. Most metals' empty p shells aren't projected on, so their neighbours' counts and shares take in part of that weight.", "These states are calculated without spin–orbit coupling, which would split Hf 5d."], "structure": {"cell": {"a": 6.602}, "sites": [["Hf", "4a", 0, 0, 0], ["Zr", "4b", 0.5, 0.5, 0.5], ["Zn", "8c", 0.25, 0.25, 0.25]], "relaxed_in": "r²SCAN", "starting_structure": "a calculated one from the Alexandria database"}, "values": {"filled_shells": {"Hf 5d": {"electrons_per_atom": 3.5, "centre_eV": -1.86, "lower_mark_eV": -5.3, "upper_mark_eV": -0.4}, "Zr 4d": {"electrons_per_atom": 3.6, "centre_eV": -1.84, "lower_mark_eV": -5.2, "upper_mark_eV": -0.4}, "Zn 3d": {"electrons_per_atom": 9.9, "centre_eV": -7.37, "lower_mark_eV": -7.5, "upper_mark_eV": -7.2}}, "states_at_the_fermi_level_per_eV_per_atom": 0.18, "mean_states_per_eV_per_atom_in_ranges_from_the_fermi_level": {"−1.5 to 0 eV": 0.73, "−0.3 to 0 eV": 0.39, "0 to 0.3 eV": 0.15, "0 to 1.5 eV": 0.62}, "shares_at_the_fermi_level_percent": {"Hf 5d": 41, "Zr 4d": 37, "Zn 3d": 1, "the rest": 21}, "states_at_the_fermi_level_per_eV_per_atom_of_its_element": {"Hf 5d": 0.3, "Zr 4d": 0.26, "Zn 3d": 0.005}}, "ground_state": {"method": "r²SCAN", "program": "our DFT code", "energy_above_hull_meV_per_atom": 19, "magnetic_order": "none"}, "notes_on_the_results": {"notes": ["Within 1.5 eV of the Fermi level the density of states, per eV and atom and averaged over about 0.1 eV, is highest (1.36) at −0.65 eV. It stays above half of that from −0.97 to −0.33 eV. Within 1.5 eV of the Fermi level it is lowest (0.11) at +0.10 eV."]}, "run_times": {"this_property": ["Our DFT code, r²SCAN single point with density of states (4 atoms, 9×9×9 k-mesh, 17×17×17 k-mesh for the density of states): 22 s on 4 vCPUs (Intel Xeon)."]}}